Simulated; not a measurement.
{"formula": "MnAl2Te4", "space_group": "Fd-3m", "property": "magnetocrystalline anisotropy and orbital moments", "method": {"name": "r²SCAN with spin–orbit coupling, in the projected form, by second variation", "program": "dft", "known_error": "On insulators with first-row d³ or high-spin d⁵ ions in our tests, it missed the measured anisotropy by up to 0.35 meV per magnetic atom. On eight of those in the DFT code, second variation missed by up to 0.13 meV, which was half of that crystal's measured value, and gave the wrong sign for one with a tiny anisotropy. r²SCAN has no unique form for spins that can tilt. On 60 random magnets with small cells, in the DFT code but with older PAW data and coarser k-meshes, the spin–orbit part in its multicollinear form, which we trust less, differed from the projected form's by a median of 21%, and had the other sign for 6. In the projected form, second variation came within 10% of self-consistent runs for 56 of the 58 of those that had both."}, "notes": ["These values belong to the calculated collinear order, which may well not be the real one, and another order would have others.", "In the calculated order, spins are opposed in half of the Mn–Mn pairs at 5.03 Å. The real crystal's pattern can be another.", "The anisotropy is for 0 K, and includes the dipolar energy. We haven't tested the orbital moments against measurements.", "The remaining notes are on the crystal's structure and ground state.", "Without a U, the gap in r²SCAN+rVV10 of a compound with moments on an open d shell can be several times too narrow.", "r²SCAN+rVV10 can choose the wrong magnetic order, or give one to a crystal that really has none."], "caution": "The crystal's structure or ground state is in some doubt; see the notes after the results.", "values": {"anisotropy_constant_MJ_per_m3": 0.16, "anisotropy_energy_meV_per_magnetic_atom": 0.2, "easy_axis": "a", "hard_axis": "[011]", "direction_is_clear_of_the_known_error": false, "orbital_moments_μB": {"spins along a": {"Mn": 0.025}, "spins along [0 1 −1]": {"Mn": 0.024}}}, "structure": {"origin_choice": 2, "cell": {"a": 11.609}, "sites": [["Mn", "8a", 0.125, 0.125, 0.125], ["Al", "16d", 0.5, 0.5, 0.5], ["Te", "32e", 0.2593, 0.2593, 0.2593]], "relaxed_in": "r²SCAN+rVV10", "starting_structure": "a guess, made by putting other elements into another crystal's structure, and relaxing or resizing it with learned potentials"}, "ground_state": {"method": "r²SCAN+rVV10", "program": "dft", "energy_above_hull_meV_per_atom": 61, "magnetic_order": "antiferromagnetic"}, "notes_on_the_results": {"notes": ["Spin–orbit coupling is added to the collinear state by second variation. In r²SCAN the spin moments within atomic spheres are Mn ±4.30 μB. Without spin–orbit coupling, and on a rough k-mesh, the gap is about 0.5 eV.", "The easiest direction comes out as a. Spins along [0 1 −1] cost 0.198 meV per magnetic atom more, and along [011], the hardest, 0.226. The barrier between the first two is K = 0.162 MJ/m³, to within about 0.001 from the k-points and their smearing. In our tests on insulators semilocal functionals have missed by as much as this K, so which direction is easiest is in some doubt. The order has less symmetry than the crystal, and this is for the domain whose spins are reversed by the shortest step along [101] and kept by that along [011].", "In meV per magnetic atom, the energy along [0 1 −1] less that along a is made of +0.191 from spin–orbit coupling in second variation and +0.006 from the dipolar fields between the atoms (without a sample's shape). Half the change in each element's spin–orbit energy is Mn +0.014, Al +0.000, Te +0.180. That splits what two elements cause together equally between them, and would add up to the first part if second order were exact.", "Orbital moments are means over a site's atoms, projected on orthogonalised (Löwdin) atomic orbitals, in second variation, and positive where parallel to the atom's spin.", "The dipolar part is summed over the spin density of the run without spin–orbit coupling. It leaves out each atom's field on itself, taking an atom to be all the points that lie nearest to it. With touching spheres as the atoms, it would be +0.007 meV per magnetic atom, in place of +0.006.", "In its projected form, r²SCAN sees the spin density only along the direction that is being tested, so a tilt of the spins away from that direction has no exchange field.", "The finest k-mesh has 256 points, with a smearing of 0.05 eV. The directions are compared by their free energies at that smearing. The PAW data and the cutoff, of 528 eV, are the defaults of the DFT code.", "The remaining notes are on the crystal's structure and ground state.", "The crystal lies 61 meV per atom above another structure of this formula, one built by analogy with a form of MnIn₂Te₄, in space group I-4.", "Another structure of this formula, one from the Materials Project in space group I-42m, lies 51 meV per atom below the crystal."]}, "run_times": {"this_property": ["r²SCAN single point (28 atoms, 32 k-points, spin-polarised): 27 s on 8 vCPUs (Intel Xeon).", "NumPy and SciPy, dipolar sum over the spin density: 16 s on 8 vCPUs (Intel Xeon).", "r²SCAN single point with force-theorem magnetic anisotropy, continued from the converged state, 2 runs (28 atoms, 32 k-points, spin-polarised): 1.7 min and 5.4 min (256-point k-mesh for the non-self-consistent bands) on 8 vCPUs (Intel Xeon).", "Together these used 62 vCPU-minutes."]}}